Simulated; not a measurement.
{"formula": "Pd12Pt3In", "space_group": "P4/mmm", "property": "magnetic ground state among collinear orders", "method": {"name": "r²SCAN", "program": "dft", "known_error": "On metals with no moment on V to Ni or in an f shell in our tests, it told rightly whether a magnet has a net moment or is an antiferromagnet in 4 of 7, gave moments to 7 of 18 that have no magnetic order, and made weak magnets' moments several times too large. Its competing phases and elements may have used any of our builds. Put on one zero, their energies agreed within 0.13 meV per atom in nine of ten, but about one magnetic run in fifty ended in another state."}, "notes": ["The moments are spins alone, and a site's is that within a sphere whose radius is about 0.4 of its atom's shortest bond.", "A label such as Pd1 counts that element's sites, in the structure's order.", "The values with spin–orbit coupling rest on a further run, with no atom moved and the spins started along c. All the others leave it out.", "The magnetic orders were compared without spin–orbit coupling, which is strong on Pt, and can change which is lowest."], "caution": "Some of these results are doubtful; see the notes after them.", "structure": {"cell": {"a": 3.93, "c": 15.773}, "sites": [["Pd", "1a", 0, 0, 0], ["Pd", "1b", 0, 0, 0.5], ["Pd", "2g", 0, 0, 0.2475], ["Pd", "4i", 0, 0.5, 0.1231], ["Pd", "4i", 0, 0.5, 0.3717], ["Pt", "1c", 0.5, 0.5, 0], ["Pt", "2h", 0.5, 0.5, 0.2458], ["In", "1d", 0.5, 0.5, 0.5]], "relaxed_in": "r²SCAN", "starting_structure": "a calculated one from the Alexandria database"}, "values": {"magnetic_order": "ferromagnetic", "kind_of_order_is_decided_in_this_method": false, "net_moment_μB_per_formula_unit": 3.15, "magnetisation_T": 0.15, "site_moments_μB": {"Pd1": 0.37, "Pd2": 0.06, "Pd3": 0.21, "Pd4": 0.31, "Pd5": 0.1, "Pt1": 0.37, "Pt2": 0.23}, "spin_polarisation_at_fermi_level_percent": -33, "with_spin_orbit": {"sizes_of_spin_moments_μB": {"Pd": 0.05, "Pt": 0.06}, "net_spin_moment_μB_per_formula_unit": 0.79}, "without_it_on_the_same_k_points": {"sizes_of_spin_moments_μB": {"Pd": {"from": 0.04, "to": 0.34}, "Pt": {"from": 0.18, "to": 0.33}}, "net_spin_moment_μB_per_formula_unit": 2.71}, "list_of_orders": [{"order": "spins opposed in all of the Pd3–Pd3 pairs at 7.94 Å", "energy_meV_per_magnetic_atom": -0.1}, {"order": "parallel spins", "energy_meV_per_magnetic_atom": 0}, {"order": "no moments", "energy_meV_per_magnetic_atom": 1.9}]}, "ground_state": {"method": "r²SCAN", "program": "dft", "energy_above_hull_meV_per_atom": 12}, "notes_on_the_results": {"notes": ["By their coarse meshes of k-points, the list's energies can be several meV off.", "The polarisation is averaged over about 0.1 eV, and is negative since it favours the minority spin.", "The magnetic order is undecided, since the lowest states are too close to rank with confidence. One of them has opposed spins and no net moment, and the values are for another. DFT often gives a metal weak moments that the real one lacks, so this one's may not be real.", "This is the lowest state found from 15 collinear starts. The list's distances and energies, per magnetic atom, are from rougher runs with fewer k-points, on the structure relaxed from parallel spins. With the two compared states relaxed and with the full k-points, the best other state lies 0.5 meV per magnetic atom higher. The atoms that count as magnetic here are 7/12 of the Pd and all of the Pt."]}}